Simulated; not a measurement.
{"formula": "TaCuGe2", "space_group": "P4/nmm", "property": "electric field gradients and quadrupole couplings", "method": {"name": "r²SCAN", "program": "dft", "known_error": "In our tests on 74 crystals, 83 quadrupole couplings of various elements lay typically 10% from the measured ones, and within 25% four times in five, though small ones can be far off."}, "notes": ["The gradients are for atoms at rest. Vzz is the tensor's principal value of largest size. A coupling is the size of eQVzz/h, for the isotope's tabulated quadrupole moment Q (Stone, IAEA, INDC(NDS)-0833, 2021). A site's number counts its element's sites in the structure's order.", "Spin–orbit coupling is left out, which can move the gradients at and beside Ta. In our tests it moved some heavy elements' by next to nothing, and Bi's in Bi₂Se₃ by over half."], "caution": "Some of these results are doubtful; see the notes after them.", "structure": {"origin_choice": 2, "cell": {"a": 3.67, "c": 8.945}, "sites": [["Ta", "2c", 0.25, 0.25, 0.2726], ["Cu", "2a", 0.75, 0.25, 0], ["Ge", "2b", 0.75, 0.25, 0.5], ["Ge", "2c", 0.25, 0.25, 0.816]], "relaxed_in": "r²SCAN", "starting_structure": "a calculated one from the Alexandria database"}, "values": {"sites": {"Ta": {"Vzz_1e21_V_per_m2": -7.14, "asymmetry": 0.0, "isotope": "181Ta", "quadrupole_coupling_size_MHz": 547, "highest_NQR_line_MHz": 117}, "Cu": {"Vzz_1e21_V_per_m2": 2.19, "asymmetry": 0.0, "Vzz_axis": "along c", "isotope": "63Cu", "quadrupole_coupling_size_MHz": 11.6, "highest_NQR_line_MHz": 5.82}, "Ge1": {"Vzz_1e21_V_per_m2": -10.4, "asymmetry": 0.0, "isotope": "73Ge", "quadrupole_coupling_size_MHz": 49.2, "highest_NQR_line_MHz": 8.19}, "Ge2": {"Vzz_1e21_V_per_m2": 10.5, "asymmetry": 0.0, "isotope": "73Ge", "quadrupole_coupling_size_MHz": 49.8, "highest_NQR_line_MHz": 8.3}}}, "ground_state": {"method": "r²SCAN", "program": "dft", "energy_above_hull_meV_per_atom": 25, "magnetic_order": "none"}, "notes_on_the_results": {"notes": ["By Löwdin's projections, Cu's d orbitals hold 9.71 electrons, and dxy + dx²−y² − (dxz + dyz)/2 − dz² is +0.03, with z along the axis of Vzz. These counts move charge from anions to cations, so they compare only between sites with like neighbours, and to about 0.03 electron. A positive imbalance makes Vzz more positive, but uneven p orbitals, which aren't counted, often outweigh it.", "At Ta, Ge1 and Ge2, a coarser mesh of k-points may change the gradient by up to a quarter, or by 0.04 × 10²¹ V/m² where it is small."]}, "run_times": {"this_property": ["r²SCAN single point with electric field gradients (8 atoms, 3,388 k-points): 16 s on 16 vCPUs (AMD EPYC).", "r²SCAN single point with electric field gradients (8 atoms, 1,440 k-points): 17 s on 4 vCPUs (AMD EPYC).", "r²SCAN single point (8 atoms, 726 k-points): 22 s on 4 vCPUs (AMD EPYC).", "Together these used 6.9 vCPU-minutes."]}}